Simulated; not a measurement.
{"formula": "CuScAs2O7", "space_group": "C2", "property": "infrared spectrum", "method": {"name": "r²SCAN, from the harmonic vibrations at Γ and the Born charges", "program": "dft", "known_error": "In our tests of r²SCAN on 200 measured infrared and Raman lines of 41 crystals, half of the frequencies were within 1.6% and nine in ten within 7%, soft ones worst, but no intensity was compared with a measurement."}, "notes": ["By symmetry, the optical modes are 14A + 16B, seen in both Raman and infrared spectra.", "Only a few kinds of bond are examined in naming a mode's motion, so it may also stretch others.", "The lines are at their harmonic, transverse frequencies. Stability away from Γ wasn't calculated. Intensities are areas, averaged over directions and for a mole of the formula as it's written. A relative one has the largest as 100. Brackets give the direction of the field that is absorbed. Only the main shares of the kinetic energy are given.", "The remaining notes are on the crystal's structure and ground state.", "r²SCAN binds monovalent Cu in oxides too weakly against divalent Cu and the metal, by about 0.1 eV for each Cu atom in our test against measurement. So it makes Cu₂O unstable against CuO and Cu, though the real one is stable.", "r²SCAN puts Cu's and Ag's filled d levels too high, so such a compound's gap is typically 0.8 to 1.5 eV too narrow, and can close."], "values": {"infrared_active_lines": 30, "strongest_line_cm-1": 792, "its_intensity_km_per_mol": 1513, "total_intensity_km_per_mol": 8379, "highest_polar_longitudinal_frequency_cm-1": 987, "lines": [{"frequency_cm-1": 41, "symmetry": "B (⊥ b)", "relative_intensity": 2, "raman_active": true, "kinetic_energy": "Cu 79%"}, {"frequency_cm-1": 87, "symmetry": "A (∥ b)", "relative_intensity": 0, "raman_active": true, "kinetic_energy": "O 56%, Cu 26%"}, {"frequency_cm-1": 91, "symmetry": "B (⊥ b)", "relative_intensity": 0, "raman_active": true, "kinetic_energy": "O 53%, As 23%, Cu 16%"}, {"frequency_cm-1": 106, "symmetry": "A (∥ b)", "relative_intensity": 0, "raman_active": true, "kinetic_energy": "Cu 43%, O 40%, As 16%"}, {"frequency_cm-1": 118, "symmetry": "B (⊥ b)", "relative_intensity": 3, "raman_active": true, "kinetic_energy": "Cu 56%, O 38%"}, {"frequency_cm-1": 144, "symmetry": "B (⊥ b)", "relative_intensity": 1, "raman_active": true, "kinetic_energy": "O 78%, As 16%"}, {"frequency_cm-1": 182, "symmetry": "B (⊥ b)", "relative_intensity": 4, "raman_active": true, "kinetic_energy": "O 50%, Sc 28%, As 20%"}, {"frequency_cm-1": 184, "symmetry": "A (∥ b)", "relative_intensity": 11, "raman_active": true, "kinetic_energy": "As 42%, O 35%, Sc 16%"}, {"frequency_cm-1": 198, "symmetry": "A (∥ b)", "relative_intensity": 0, "raman_active": true, "kinetic_energy": "O 75%", "motion": "bends As₂O₇ groups"}, {"frequency_cm-1": 227, "symmetry": "B (⊥ b)", "relative_intensity": 41, "raman_active": true, "kinetic_energy": "O 70%, As 18%", "motion": "bends As₂O₇ groups"}, {"frequency_cm-1": 261, "symmetry": "B (⊥ b)", "relative_intensity": 34, "raman_active": true, "kinetic_energy": "O 46%, Sc 39%"}, {"frequency_cm-1": 276, "symmetry": "B (⊥ b)", "relative_intensity": 14, "raman_active": true, "kinetic_energy": "O 86%", "motion": "bends As₂O₇ groups"}, {"frequency_cm-1": 281, "symmetry": "A (∥ b)", "relative_intensity": 0, "raman_active": true, "kinetic_energy": "O 84%", "motion": "bends As₂O₇ groups"}, {"frequency_cm-1": 302, "symmetry": "B (⊥ b)", "relative_intensity": 18, "raman_active": true, "kinetic_energy": "O 62%, As 23%", "motion": "bends As₂O₇ groups"}, {"frequency_cm-1": 334, "symmetry": "A (∥ b)", "relative_intensity": 8, "raman_active": true, "kinetic_energy": "O 92%", "motion": "bends As₂O₇ groups"}, {"frequency_cm-1": 348, "symmetry": "A (∥ b)", "relative_intensity": 12, "raman_active": true, "kinetic_energy": "O 48%, As 28%, Sc 24%", "motion": "bends As₂O₇ groups"}, {"frequency_cm-1": 370, "symmetry": "B (⊥ b)", "relative_intensity": 8, "raman_active": true, "kinetic_energy": "O 98%", "motion": "bends As₂O₇ groups"}, {"frequency_cm-1": 370, "symmetry": "A (∥ b)", "relative_intensity": 0, "raman_active": true, "kinetic_energy": "O 42%, As 38%, Sc 20%", "motion": "bends As₂O₇ groups"}, {"frequency_cm-1": 394, "symmetry": "B (⊥ b)", "relative_intensity": 15, "raman_active": true, "kinetic_energy": "Sc 53%, As 27%, O 20%", "motion": "stretches Sc–O"}, {"frequency_cm-1": 412, "symmetry": "A (∥ b)", "relative_intensity": 0, "raman_active": true, "kinetic_energy": "O 86%", "motion": "bends As₂O₇ groups"}, {"frequency_cm-1": 441, "symmetry": "A (∥ b)", "relative_intensity": 17, "raman_active": true, "kinetic_energy": "O 83%", "motion": "bends As₂O₇ groups"}, {"frequency_cm-1": 457, "symmetry": "B (⊥ b)", "relative_intensity": 26, "raman_active": true, "kinetic_energy": "O 79%, As 15%", "motion": "bends As₂O₇ groups"}, {"frequency_cm-1": 522, "symmetry": "A (∥ b)", "relative_intensity": 15, "raman_active": true, "kinetic_energy": "O 70%, As 30%", "motion": "stretches As–O symmetrically"}, {"frequency_cm-1": 744, "symmetry": "B (⊥ b)", "relative_intensity": 69, "raman_active": true, "kinetic_energy": "O 89%", "motion": "stretches As–O"}, {"frequency_cm-1": 790, "symmetry": "A (∥ b)", "relative_intensity": 55, "raman_active": true, "kinetic_energy": "O 85%", "motion": "stretches As–O"}, {"frequency_cm-1": 792, "symmetry": "B (⊥ b)", "relative_intensity": 100, "raman_active": true, "kinetic_energy": "O 78%, As 21%", "motion": "stretches As–O antisymmetrically"}, {"frequency_cm-1": 809, "symmetry": "A (∥ b)", "relative_intensity": 0, "raman_active": true, "kinetic_energy": "O 82%, As 18%", "motion": "stretches As–O antisymmetrically"}, {"frequency_cm-1": 838, "symmetry": "B (⊥ b)", "relative_intensity": 8, "raman_active": true, "kinetic_energy": "O 91%", "motion": "stretches As–O antisymmetrically"}, {"frequency_cm-1": 905, "symmetry": "B (⊥ b)", "relative_intensity": 29, "raman_active": true, "kinetic_energy": "O 92%", "motion": "stretches As–O"}, {"frequency_cm-1": 930, "symmetry": "A (∥ b)", "relative_intensity": 58, "raman_active": true, "kinetic_energy": "O 92%", "motion": "stretches As–O"}]}, "structure": {"cell": {"a": 6.86, "b": 8.476, "c": 4.922, "beta": 103.93}, "sites": [["Cu", "2a", 0, 0, 0], ["Sc", "2a", 0, 0.6251, 0], ["As", "4c", 0.2104, 0.2865, 0.4104], ["O", "2b", 0, 0.2044, 0.5], ["O", "4c", 0.1155, 0.8075, 0.2853], ["O", "4c", 0.1559, 0.4624, 0.2656], ["O", "4c", 0.246, 0.1485, 0.1795]], "relaxed_in": "r²SCAN", "starting_structure": "a calculated one from the Open Quantum Materials Database"}, "ground_state": {"method": "r²SCAN", "program": "dft", "energy_above_hull_meV_per_atom": 60, "magnetic_order": "none"}, "notes_on_the_results": {"notes": ["The Born charges, as means over directions and each element's atoms, are 1.23 for Cu, 4.30 for Sc, 3.93 for As and −1.91 for O. A line's dipole needn't follow from the mean Born charges, since their principal values run from 0.96 to 1.50 for Cu and from −3.64 to −1.16 for O."]}, "run_times": {"this_property": ["r²SCAN DFPT Γ-point phonons, permittivity and Born charges with their ground state (11 atoms, 288 k-points, further k-points of its own for the field's response): 2.2 min on 16 vCPUs (Intel Xeon)."]}}